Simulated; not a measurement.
{"formula": "FeGa2(PO4)3", "space_group": "C2", "property": "surface energy and band edges", "of": {"face": "(0 1 0)", "terminations": ["2 O, with 2 O at 0.32 Å beneath it as cut", "2 O, with 2 O at 0.20 Å and 2 O at 0.62 Å beneath it as cut"]}, "method": {"name": "r²SCAN+U (U = 2.5 eV on Fe) on a slab", "program": "dft"}, "notes": ["The cut isn't flat, but goes round some atoms.", "The cut breaks 6.2 Ga–O (1.82 to 1.83 Å) and 2.1 Fe–O (1.88 Å) bonds per nm², for the two new faces together.", "The slab's two sides differ, so its energy and stress are their means, and any pair of numbers is in the order of the terminations.", "With a U, the d or f electrons at a face may have several states, and no other was sought.", "The slab is bare and stoichiometric. A learned potential (PET-OMat) chose its cut.", "The remaining notes are on the crystal's structure and ground state.", "In our tests on oxides, the gap in r²SCAN with a U missed measured ones by 0.5 eV on average, and was about as often too wide as too narrow.", "r²SCAN+U can choose the wrong magnetic order, or give one to a crystal that really has none."], "caution": "Some of these results are doubtful; see the notes after them.", "structure": {"cell": {"a": 8.647, "b": 4.902, "c": 11.158, "beta": 90.45}, "sites": [["Fe", "2a", 0, -0.0052, 0], ["Ga", "4c", 0.2304, 0.3174, 0.6643], ["P", "2b", 0, 0.0014, 0.5], ["P", "4c", 0.2273, 0.3177, 0.1705], ["O", "4c", 0.0491, 0.1829, 0.6058], ["O", "4c", 0.0701, 0.2051, 0.13], ["O", "4c", 0.1328, 0.816, 0.4596], ["O", "4c", 0.1599, 0.7906, 0.9345], ["O", "4c", 0.2081, 0.6635, 0.7203], ["O", "4c", 0.2055, 0.6178, 0.2061]], "relaxed_in": "r²SCAN+U (U = 2.5 eV on Fe)", "starting_structure": "a calculated one from the Materials Project", "slab": {"atoms": 288, "thickness_A": 19.6, "surface_cell": {"a": 8.65, "b": 22.32, "gamma": 90.4}}}, "values": {"mean_surface_energy_J_per_m2": null, "ionisation_energy_eV": null, "electron_affinity_eV": null}, "ground_state": {"method": "r²SCAN+U", "program": "dft", "energy_above_hull_meV_per_atom": 6, "magnetic_order": "antiferromagnetic"}, "notes_on_the_results": {"notes": ["As cut, the slab has an electric field inside, from a polar cut or from charge that passes between its sides, and it wasn't relaxed. Another termination of this face needn't have one. Such a field tilts a slab's levels, and makes its energy depend on its thickness. So its figures are unreliable, and none is given as a value."], "on_the_method": {"known_error": "None applies, since it gives no value."}}, "run_times": {"this_property": ["The learned potential PET-OMat, first guess at the structure, which DFT may not use (36 atoms): 10 s on 4 vCPUs (AMD EPYC).", "The learned potential PET-OMat, screening and relaxations of candidate slabs, 10 runs: from 9 s (at most 96 atoms) to 13 min (at most 200 atoms, 10 faces) on 16 vCPUs, summing to 38 min.", "r²SCAN+U single point, 16 runs (spin-polarised): from 20 s (36 atoms, 30 k-points) to 9.2 min (216 atoms, 6 k-points, cell with vacuum) on 16 vCPUs (AMD EPYC), summing to 46 min.", "r²SCAN+U single point, 2 runs (spin-polarised, cell with vacuum): 15 min (288 atoms, 21 k-points) and 31 min (216 atoms, 24 k-points) on 32 vCPUs.", "r²SCAN+U relaxation in a fixed cell, 5 runs (spin-polarised, cell with vacuum): from 2.8 min (108 atoms, 4 k-points, 9 steps) to 9.1 min (108 atoms, 4 k-points, 23 steps) on 16 vCPUs (AMD EPYC), summing to 26 min.", "r²SCAN+U single point with band energies, 3 runs (spin-polarised): from 12 s (36 atoms, 15 k-points, bands at 1 k-point) to 10 min (180 atoms, 6 k-points, bands at 13 k-points, cell with vacuum) on 16 vCPUs (AMD EPYC), summing to 20 min.", "HSE06 single point with band energies (36 atoms, 15 k-points, bands at 4 k-points, spin-polarised): 94 s on 16 vCPUs (AMD EPYC).", "HSE06 single point, 2 runs (108 atoms, spin-polarised, cell with vacuum): 12 min (3 k-points) and 17 min (4 k-points) on 16 vCPUs (AMD EPYC).", "Together these used 67 vCPU-hours.", "These runs were for 5 cuts of its faces together."]}}